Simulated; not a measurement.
{"formula": "KLaPo2", "space_group": "R-3m", "property": "electric field gradients and quadrupole couplings", "method": {"name": "r²SCAN+rVV10", "program": "dft", "known_error": "In our tests on 74 crystals, 83 quadrupole couplings of various elements lay typically 10% from the measured ones, and within 25% four times in five, though small ones can be far off."}, "notes": ["The gradients are for atoms at rest. Vzz is the tensor's principal value of largest size. A coupling is the size of eQVzz/h, for the isotope's tabulated quadrupole moment Q (Stone, IAEA, INDC(NDS)-0833, 2021).", "Spin–orbit coupling is left out, which can move the gradients at and beside Po. In our tests it moved some heavy elements' by next to nothing, and Bi's in Bi₂Se₃ by over half.", "We haven't compared a gradient at Po with measurement, so the known error doesn't cover it.", "The remaining notes are on the crystal's structure and ground state.", "Nearly all the compounds of Po from which the hull is built are copies of like elements' compounds, so a missing competing phase is likelier than usual.", "Without spin–orbit coupling, the gap in r²SCAN+rVV10 of a compound of Pb, Bi or Po can be far wider than the real one, as it is in PbTe and Bi₂Te₃.", "With spin–orbit coupling a gap in r²SCAN+rVV10 is usually too narrow, so it needn't be nearer the real one than the gap without."], "structure": {"cell": {"a": 4.772, "c": 24.775}, "sites": [["K", "3a", 0, 0, 0], ["La", "3b", 0, 0, 0.5], ["Po", "6c", 0, 0, 0.241]], "relaxed_in": "r²SCAN+rVV10", "starting_structure": "a guess, made by putting other elements into another crystal's structure, with its cell estimated from like compounds, by learned potentials and a fit to DFT's volumes"}, "values": {"sites": {"K": {"Vzz_1e21_V_per_m2": -0.52, "asymmetry": 0.0, "isotope": "39K", "quadrupole_coupling_size_MHz": 0.756, "highest_NQR_line_MHz": 0.378}, "La": {"Vzz_1e21_V_per_m2": 1.09, "asymmetry": 0.0, "Vzz_axis": "along c", "isotope": "139La", "quadrupole_coupling_size_MHz": 5.42, "highest_NQR_line_MHz": 1.16}, "Po": {"Vzz_1e21_V_per_m2": 1.05, "asymmetry": 0.0}}}, "ground_state": {"method": "r²SCAN+rVV10", "program": "dft", "energy_above_hull_meV_per_atom": 0, "magnetic_order": "none"}, "run_times": {"this_property": ["r²SCAN+rVV10 single point with electric field gradients (4 atoms, 256 k-points): 13 s on 4 vCPUs (Intel Xeon)."]}}